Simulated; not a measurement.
{"formula": "ZnS", "space_group": "P3m1", "property": "large polarons", "method": {"name": "r²SCAN, by Fröhlich's model and Feynman's solution of it, from the band masses, the Born charges and the vibrations at Γ", "program": "dft", "known_error": "In our tests on six simple semiconductors and halides, the electrons' coupling lay within 20% of the value that follows from measurements in five (listed by Devreese, arXiv:cond-mat/0004497) and was half of it in CuCl (whose measured phonon we took from memory), and holes, edges of d or f bands and compounds of Pb, Bi or Po weren't tested."}, "notes": ["Masses are in electron masses, at the polar phonons' energy from each band edge, and α is the Fröhlich coupling. The model leaves out short-range forces, which can trap a carrier whatever its α.", "The remaining notes are on the crystal's structure and ground state.", "The gap in r²SCAN is typically 20 to 30% too narrow, by our tests."], "values": {"electron_frohlich_coupling": 0.533, "electron_polaron_binding_meV": 23, "electron_polaron_mass_m_e": 0.22, "hole_frohlich_coupling": 1.19, "hole_polaron_binding_meV": 51, "hole_polaron_mass_m_e": null, "mean_longitudinal_polar_phonon_meV": 42}, "structure": {"cell": {"a": 3.81, "c": 31.133}, "sites": [["Zn", "1a", 0, 0, 0], ["Zn", "1a", 0, 0, 0.2002], ["Zn", "1a", 0, 0, 0.4004], ["Zn", "1a", 0, 0, 0.7002], ["Zn", "1b", "1/3", "2/3", 0.1001], ["Zn", "1b", "1/3", "2/3", 0.5003], ["Zn", "1b", "1/3", "2/3", 0.8001], ["Zn", "1c", "2/3", "1/3", 0.3003], ["Zn", "1c", "2/3", "1/3", 0.6002], ["Zn", "1c", "2/3", "1/3", 0.9001], ["S", "1a", 0, 0, 0.0749], ["S", "1a", 0, 0, 0.2751], ["S", "1a", 0, 0, 0.4753], ["S", "1a", 0, 0, 0.7751], ["S", "1b", "1/3", "2/3", 0.1752], ["S", "1b", "1/3", "2/3", 0.5752], ["S", "1b", "1/3", "2/3", 0.8751], ["S", "1c", "2/3", "1/3", 0.3753], ["S", "1c", "2/3", "1/3", 0.6752], ["S", "1c", "2/3", "1/3", 0.975]], "relaxed_in": "r²SCAN", "starting_structure": "a calculated one from the Materials Project"}, "ground_state": {"method": "r²SCAN", "program": "dft", "energy_above_hull_meV_per_atom": 0, "magnetic_order": "none"}, "notes_on_the_results": {"notes": ["ε∞ is 5.42 and ε₀ is 8.51, and 1/ε∞ − 1/ε₀, as a mean over directions, is 0.0668. The longitudinal polar modes that screen most lie at about 42 meV.", "Electrons, at Γ: the conductivity mass is 0.20, and α uses ⟨√m⟩² = 0.20. Summed over the polar modes, α is 0.53, and with a mean phonon of 42 meV the length √(ħ/2mω) is 21.3 Å. The polaron is bound by 22.8 meV, and its mass is 0.22.", "Holes, at Γ: the conductivity mass is 1.2, and α uses ⟨√m⟩² = 0.99, over 3 bands. Summed over the polar modes, α is 1.19, and with a mean phonon of 42 meV the length √(ħ/2mω) is 9.5 Å. The polaron is bound by 51.2 meV, and its mass is 1.6. By direction and band, the masses run from about 0.24 to 2.4 or more, so one mass stands for them only roughly. By another interpolation of the bands, summed over the whole zone with any other valleys, the conductivity mass is about 1.1 or less instead, so the polaron's mass counts as no value.", "Each band within 0.12 eV of an edge is calculated out to 0.4 Å⁻¹ from it, and interpolated smoothly between the calculated directions. The conductivity mass is from the carriers' mean squared speed in those bands, by Boltzmann's weights. Their kT is set to two fifths of the phonons' energy, so that a parabolic band's current would be carried at that energy.", "For the coupling and the range of masses, a band is taken as a parabola in each direction, which understates α and the polaron's mass where it flattens further out. Where it doesn't reach the phonons' energy, the parabola is fitted where it comes nearest to that, and is rough. In the coupling, a split-off band counts by its Boltzmann factor at 300 K, or is left out if it's over 0.04 eV away and flat in some direction. A polaron's mass is the conductivity mass times the factor that Feynman's whole solution gives for the ellipsoid that best fits its band."]}, "run_times": {"this_property": ["r²SCAN DFPT Γ-point phonons, permittivity and Born charges with their ground state (20 atoms, 49 k-points, further k-points of its own for the field's response): 2.0 min on 16 vCPUs (AMD EPYC).", "r²SCAN single point with band energies (20 atoms, 36 k-points, bands at 56 k-points): 15 s on 16 vCPUs (AMD EPYC).", "Together these used 36 vCPU-minutes."]}}